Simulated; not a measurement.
{"property": "adsorption energy", "adsorbate": "BCl3", "adsorbate_name": "boron trichloride", "adsorbate_formula": "BCl3", "surface": "bare Cu(110)", "series": ["Adsorption of BCl3 on bare Cu, changing the face"], "definition": "The energy of the slab with one adsorbate, less those of the relaxed clean slab and the free adsorbate, so that a negative one means binding. It has no zero-point, thermal or spin–orbit term.", "method": "Plane-wave PAW DFT, with a dipole correction and Gaussian smearing of 0.2 eV, extrapolated to none. r²SCAN+rVV10 relaxed the slabs at a cutoff of 570 eV with a shifted 2×2 mesh, and their energies are single points with a shifted 4×4 mesh. rev-vdW-DF2 and vdW-DF2 each relaxed the lowest structure and its references again, with no search of its own (so a looser form may be lower in it) and with the slab scaled to its own lattice, at 510 eV (570 for vdW-DF2). The free adsorbate is in a box, at Γ with 0.01 eV of smearing. The DFT code's cutoffs are the middle of a smooth edge, and its single points have its search for lower electronic states. The slab's runs have no spin.", "slab": "The slab was cut from the bulk crystal, with 6 atomic layers. The lowest 2 are held at the bulk's places. Its cell has 72 Cu, and one adsorbate on one side, which is 0.93 per nm².", "search": "The learned potential PET-MAD with D3 and another learned potential proposed poses from 208 starts and 48 further moves. DFT took a few steps in 10 trials, and went on to relax 4. The search was for the whole molecule, and didn't look for its reactions, whose products may lie much lower. Starts were put in contact, so a barrier may lie between the gas and a structure here.", "known_errors": "Against 16 measured energies of NH₃ and small organic molecules on Cu, Ag, Au and Pt, r²SCAN+rVV10 failed our check. It missed them by 0.22 eV on average (31% of their mean), always binding too strongly, and changes between like cases by 0.22 eV (42%). The other methods' errors in the energies were 11% in rev-vdW-DF2, 34% in vdW-DF2 and 55% in RPBE (4 cases). None of those adsorbates had B or Cl. Against the RPA on its own structures, on Cu, Ru, Mo and TiN, r²SCAN+rVV10 bound molecules more strongly by 0.42 eV on average (44%, in 38 cases), and atoms and radicals by 0.45 eV (12%, in 17). rev-vdW-DF2 did so by 21% and 13%. In 70 random cases, two searches that were at least as thorough as this one differed by over 0.05 eV in five (by up to 1.2 eV, or about 50%), and in a sixth only one of them found a minimum with the molecule whole. So a lower structure is missed in a few per cent or more. In 25 cases, 1.3 to 2 times the area moved the energy by 0.02 eV on average (1%), and 0.19 at most. On ten metallic faces two more held layers moved CO's and O's energies by 0.06 eV on average (2%), and by 0.13 at most.", "adsorption_energy_eV": {"r²SCAN+rVV10": -1.39, "rev-vdW-DF2": -0.94, "vdW-DF2": -0.19}, "agreement": "The 3 functionals agree on the sign. They span 1.20 eV, or 86% of r²SCAN+rVV10's value.", "in_r²SCAN+rVV10": {"geometry": {"about": "A bond here is a distance within 0.4 Å of the sum of two covalent radii, or 0.3 Å with H.", "binding": "Its B is bonded to 2 Cu of the surface; 2 of its Cl are each bonded to 1 Cu of the surface; 1 of its Cl is bonded to 2 Cu of the surface.", "bonds_to_the_surface": {"adsorbate B (which had bonds to 3 Cl) to surface Cu": {"ang": [2.16, 2.17], "bond_index_ICOBI": [0.28, 0.27]}, "adsorbate Cl (which had bonds to 1 B) to surface Cu": {"ang": [2.39, 2.39, 2.46, 2.47], "bond_index_ICOBI": [0.1, 0.09, 0.11, 0.11]}}, "height_of_its_lowest_B_over_the_outermost_Cu_ang": 1.63, "its_most_changed_bonds_free_and_adsorbed_ang": {"B–Cl": [[1.739, 1.928], [1.739, 1.868], [1.739, 1.866]]}, "angles_free_and_adsorbed_deg": {"at its bonded B": [[120.0, 120.0, 120.0], [107.3, 107.3, 110.9]]}, "largest_move_in_the_slab_but_for_H_ang": {"Cu": 0.07}, "shortest_distance_to_its_periodic_images_ang": 6.99}, "parts_of_the_energy_eV": {"straining_the_slab": 0.08, "straining_the_adsorbate": 1.94, "joining_the_two_in_those_shapes": -3.41}, "rVV10's_term_within_the_whole_eV": -0.46, "bader_charges_e": {"net_on_the_adsorbate's_atoms": -0.66, "at_its_closest_bonds_before_and_after": {"adsorbate B (which had bonds to 3 Cl)": [2.12, 1.31], "adsorbate Cl (which had bonds to 1 B)": [-0.71, -0.66], "surface Cu": [-0.01, 0.15]}}, "dipole_of_the_free_adsorbate_debye": 0.0, "work_function_clean_and_covered_eV": [4.53, 4.57], "d_band_centre_of_the_clean_site_from_the_fermi_level_eV": {"Cu": -2.44}, "vibrations": {"about": "Harmonic and unscaled. The slab is fixed but for atoms bonded to the adsorbate (unless 6.5 or more times as heavy as their partner), so some modes are partly the slab's. The zero-point change is with all of it fixed. The adsorbed list has only modes with over 12% of their kinetic energy on the adsorbate. Modes against the surface are rough, and those under 100 cm⁻¹ aren't listed.", "free_per_cm": [956, 953, 471, 455, 254, 254], "adsorbed_per_cm": [649, 545, 504, 319, 228, 218, 215, 186, 180, 160, 153, 145, 124, 114, 104], "change_of_zero_point_energy_on_adsorption_eV": -0.02}, "structure": {"about": "In Å, from the slab's nearest atom, with z along the outward normal.", "cell_ang": [[10.07, 0.0, 0.0], [0.0, 10.681, 0.0], [0.0, 0.0, 27.0]], "adsorbate": ["B 1.24 0.82 1.58", "Cl 1.24 2.72 1.90", "Cl -0.31 0.12 2.37", "Cl 2.77 0.11 2.37"], "nearest_atoms_of_the_slab": ["Cu 0.00 0.00 0.00", "Cu 2.48 0.00 0.00", "Cu -0.04 3.54 -0.04", "Cu 2.52 3.54 -0.04", "Cu 1.24 1.74 -1.24", "Cu -2.54 -0.03 -0.09", "Cu 5.02 -0.03 -0.09", "Cu 1.24 -1.81 -1.23", "Cu -1.29 1.76 -1.24", "Cu 3.77 1.76 -1.24"]}}, "as_the_other_functionals_relaxed_it": {"rev-vdW-DF2": {"lattice_longer_by_percent": 1.3, "bond_from_its_B_to_Cu_ang": 2.19}, "vdW-DF2": {"lattice_longer_by_percent": 5.4, "binding": "Its B is bonded to 1 Cu of the surface; 2 of its Cl are each bonded to 1 Cu of the surface.", "bond_from_its_B_to_Cu_ang": 2.13}}, "orbital_levels_from_the_vacuum_eV": {"about": "An empty level within 1.2 eV of the vacuum is left out.", "r²SCAN+rVV10": {"free_adsorbate": {"highest_filled": -8.0, "lowest_empty": -2.4}}}, "runs_below": "They are those on the slab with its adsorbate, and any that ran out of memory. The references' had like inputs, and are left out with their warnings. The first steps were stopped after six on purpose, which the DFT code can call a failure.", "run_times": ["relaxations with a learned potential, and not DFT (76 atoms): 13 s on one shared H100.", "search for poses with the learned potential PET-MAD-S 1.6.0 and D3 (76 atoms): 893 s on 16 vCPUs (AMD EPYC).", "r²SCAN+rVV10 first steps from several poses in the DFT code, 3 runs (76 atoms): 459 to 1,494 s each on 8 vCPUs (Intel Xeon).", "r²SCAN+rVV10 relaxation, 3 runs (76 atoms): 150 to 488 s each on 8 vCPUs (AMD EPYC, Intel Xeon).", "r²SCAN+rVV10 forces at displaced structures, for vibrations, in the DFT code (76 atoms): 6,781 s on 8 vCPUs (Intel Xeon).", "r²SCAN+rVV10 single point (76 atoms): 661 s on 16 vCPUs (AMD EPYC).", "rev-vdW-DF2 relaxation (76 atoms): 329 s on 8 vCPUs (Intel Xeon).", "rev-vdW-DF2 single point (76 atoms): 80 s on 16 vCPUs (AMD EPYC).", "vdW-DF2 relaxation (76 atoms): 799 s on 8 vCPUs (Intel Xeon).", "vdW-DF2 single point (76 atoms): 262 s on 16 vCPUs (Intel Xeon)."]}